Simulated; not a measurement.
{"formula": "ZrMn3Zn9", "space_group": "C2/m", "property": "altermagnetism and spin splitting", "method": {"name": "r²SCAN", "program": "dft", "known_error": "Its classing of a given order agreed with a second analysis for all 137 antiferromagnets in our tests, so it is as sure as the calculated order and structure."}, "notes": ["In the calculated order, spins are opposed in all of the Mn2–Mn2 pairs at 2.60 Å. An element's sites are numbered as they come in the structure. The real crystal's pattern can be another.", "The remaining notes are on the crystal's structure and ground state.", "r²SCAN can give a metal moments that are too large, or that the real one lacks, and can choose the wrong order."], "values": {"is_altermagnet": false, "largest_spin_moment_within_a_sphere_μB": 3.62}, "structure": {"cell": {"a": 5.207, "b": 12.221, "c": 6.606, "beta": 112.49}, "sites": [["Zr", "2a", 0, 0, 0], ["Mn", "2c", 0, 0, 0.5], ["Mn", "4e", 0.25, 0.25, 0], ["Zn", "2d", 0, 0.5, 0.5], ["Zn", "8j", 0.1054, 0.3932, 0.2145], ["Zn", "8j", 0.1659, 0.1731, 0.345]], "relaxed_in": "r²SCAN", "starting_structure": "a calculated one from the Alexandria database"}, "ground_state": {"method": "r²SCAN", "program": "dft", "energy_above_hull_meV_per_atom": 42, "magnetic_order": "antiferromagnetic"}, "notes_on_the_results": {"notes": ["It isn't an altermagnet, since a translation takes one spin's atoms to the other's, which makes the two spins' bands the same at every k-point. None of the orders that were searched is one."]}}